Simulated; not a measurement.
{"formula": "CsRb3O2", "space_group": "Pn-3m", "property": "electric field gradients and quadrupole couplings", "method": {"name": "r²SCAN+rVV10", "program": "dft", "known_error": "In our tests on 74 crystals, 83 quadrupole couplings of various elements lay typically 10% from the measured ones, and within 25% four times in five, though small ones can be far off."}, "notes": ["The gradients are for atoms at rest. Vzz is the tensor's principal value of largest size. A coupling is the size of eQVzz/h, for the isotope's tabulated quadrupole moment Q (Stone, IAEA, INDC(NDS)-0833, 2021).", "The remaining notes are on the crystal's structure and ground state.", "The gap in r²SCAN+rVV10 is typically 20 to 30% too narrow, by our tests."], "structure": {"origin_choice": 2, "cell": {"a": 6.806}, "sites": [["Cs", "2a", 0.25, 0.25, 0.25], ["Rb", "6d", 0.25, 0.75, 0.75], ["O", "4b", 0, 0, 0]], "relaxed_in": "r²SCAN+rVV10", "starting_structure": "a calculated one from the Alexandria database"}, "values": {"sites": {"Cs": {"Vzz_1e21_V_per_m2": 0.0}, "Rb": {"Vzz_1e21_V_per_m2": -0.56, "asymmetry": 0.0, "Vzz_axis": "along ⟨100⟩", "isotope": "87Rb", "quadrupole_coupling_size_MHz": 1.79, "highest_NQR_line_MHz": 0.897}, "O": {"Vzz_1e21_V_per_m2": -1.36, "asymmetry": 0.0, "isotope": "17O", "quadrupole_coupling_size_MHz": 0.844, "highest_NQR_line_MHz": 0.253}}}, "ground_state": {"method": "r²SCAN+rVV10", "program": "dft", "energy_above_hull_meV_per_atom": 25, "magnetic_order": "none"}, "notes_on_the_results": {"notes": ["Among the atoms of Rb, Vzz lies along 3 different directions."]}, "run_times": {"this_property": ["r²SCAN+rVV10 single point with electric field gradients (12 atoms, 128 k-points): 16 s on 4 vCPUs (Intel Xeon)."]}}